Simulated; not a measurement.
{"formula": "La3ScMg", "space_group": "C2/m", "property": "magnetic moments under pressure", "method": {"name": "r²SCAN, from cells of slightly less and more volume with the shape and atoms relaxed, at 0 K", "program": "dft", "known_error": "In our tests of r²SCAN on three strongly magnetic metals, the net moment's fall with pressure was within 12% of the measured one in two of them, but three times too small in YFe₂, and in 29 crystals whose d ln m/d ln V was 1 or more, another meta-GGA found no magnetic order in half, and typically differed by a factor of two in the rest."}, "caution": "The crystal's structure or ground state is in some doubt; see the notes after the results.", "structure": {"cell": {"a": 24.389, "b": 3.626, "c": 7.267, "beta": 98.92}, "sites": [["La", "4i", 0.0057, 0, 0.2714], ["La", "4i", 0.2025, 0, 0.3399], ["La", "4i", 0.4016, 0, 0.9516], ["Sc", "4i", 0.2018, 0, 0.8614], ["Mg", "4i", 0.3918, 0, 0.428]], "relaxed_in": "r²SCAN", "starting_structure": "a calculated one from the Alexandria database"}, "values": {"log_moment_slope_with_log_volume": 6.32, "hydrostatic_bulk_modulus_GPa": 23.8}, "ground_state": {"method": "r²SCAN", "program": "dft", "energy_above_hull_meV_per_atom": 100, "magnetic_order": "ferromagnetic", "kind_of_order_is_decided_in_this_method": false}, "notes_on_the_results": {"notes": ["With 2% less and more volume (steps of 0.02 in ln V), and the shape and atoms relaxed, in the same magnetic order, the pressure changes by +0.49 and −0.47 GPa, which is a bulk modulus of 23.8 GPa. Each 1% of volume changes a by 0.40%, b by 0.42% and c by 0.19%, and the angles too.", "The integral of the spin density's size, which is 0.27 μB per atom, changes by −13.06% when squeezed and by +12.22% when stretched, so d ln m/d ln V is 6.32. The net moment changes by +0.063 and −0.054 μB per formula unit.", "The remaining notes are on the crystal's structure and ground state.", "Started from a learned potential's guess instead, DFT relaxes the crystal into another form, with space group C2/m and 32.25 Å³ per atom, which is 38 meV per atom lower, and which the energy above the hull doesn't count.", "The magnetic order is undecided, since the lowest states are too close to rank with confidence. DFT often gives a metal weak moments that the real one lacks, so this one's may not be real."]}, "run_times": {"this_property": ["r²SCAN relaxation in a fixed cell, 9 runs (10 atoms, 315 k-points, spin-polarised): from 1.9 min (2 steps) to 6.3 min (5 steps) on 16 vCPUs (Intel Xeon), summing to 36 min."]}}